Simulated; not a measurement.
{"film": "amorphous InGaZnO₄", "defect": "one added H", "method": "Plane-wave PAW DFT in VASP 6.6.1, with the potentials In_d, Ga_d_GW, Zn, O and H, at 450 eV, in a periodic amorphous cell of about 72 metal atoms, made self-consistent at the one k-point (¼, ¼, ¼). Each run begins with a rough one in PBEsol, which in a charged cell gives a BRMIX warning, as it starts from neutral atoms. Every run is a single point at a structure that r²SCAN relaxed in our DFT code, in a cell that a learned potential had quenched. A defect's structure is a minimum from a search about one site. It needn't be the lowest there, nor its charge the stable one. The cell has one defect for about 100 O, and a uniform background cancels any charge. Its O are matched to the perfect film's by the least movement, which also names any vacant site, and a distance from the defect is from the nearest of that site and its H. The O K edge is the absorption of X-rays by one O's 1s electron, in the dipole approximation, as the mean of three polarisations. The cell is made self-consistent, without spin, with a whole 1s electron or half of one taken from that O and from the cell, in the meta-GGA r²SCAN or LAK. With that density held, the empty levels are found at four special k-points. A line's energy is its level, plus the cost in total energy of the whole hole in the same functional, plus one constant for each method, which puts crystalline ZnO's highest peak at 537.6 eV, the median of seven published spectra, which span 1.1 eV. Lines are Gaussians, 1 eV wide at half height, and there are no vibrations or excitations of a second electron. Everything is for 528 to 548 eV. The edge is where the cross-section first reaches 0.25 Mb, the mean energy is weighted by it, and a peak is a maximum that stands out by 3% of the highest. An initial-state shift is the depth of r²SCAN's 1s level with no hole, less the mean in the perfect cell. For that, the levels of the half of the atoms that lie furthest from the defect are aligned with the perfect cell's. The O is the hydroxyl's, or at a vacancy the one within 4 Å whose level the vacancy changes most, up or down. It's compared with the O at the same site of the perfect film. A film's spectrum would be the mean over all its O. The initial-state shifts aren't corrected for the charged defect's periodic images or background. In, Ga and Zn count as bonded to O within 2.65, 2.35 and 2.5 Å, and to H within 2.45, 2.2 and 2.25, and H to O within 1.3.", "film's_making": "The film is modelled by 8 cubic, periodic and stoichiometric cells of 168 atoms, with no surface and no hydrogen of their own. A learned potential cooled each from a melt, at 10 K/ps from 1,900 to 700 K, at no pressure. r²SCAN relaxed the cells to zero pressure, though a cube keeps a shear stress of about 1 GPa, and aged them: it put a vacancy (neutral, and +2) or a proton at each O, or a hydride beside each metal atom, relaxed, undid that and relaxed again, and kept any form that was over 0.04 eV lower with no O–O or metal–metal bond. A wider search can still find lower ones. A sputtered or ALD film isn't made so, and its structure may differ.", "known_errors": "At three sites in r²SCAN with a whole hole, a 3×3×3 mesh in place of the four k-points changed the cross-section by 1% on average, and moved the edge and peaks by at most 0.1 eV, though a faint peak can come or go. No larger cell was tried, and no second code has repeated a spectrum.", "lab_check": "Six measured peaks of crystalline β-Ga₂O₃, In₂O₃ and Mg(OH)₂ were compared with our nearest ones. On the scale that we had fixed beforehand, from the highest peaks of ZnO and MgO, r²SCAN's with a whole hole were 1.0 eV off on average, or 30% of the peaks' spacing, which misses our bar of 15%. That matched different peaks of MgO, so after seeing the spectra we set the scale here on ZnO alone. On it the miss is 0.5 eV (15%) with a whole hole in either functional, which is no fresh test. Half a hole does as well on the oxides, but gives no separate first peak in the hydroxide. The heights weren't checked, and we found no measured spectrum of a film like these or of a defect.", "series": "O K edges: added H atoms in amorphous InGaZnO₄", "cell": {"name": "cell 4, site 106", "atoms_with_no_defect": "In24 Ga24 Zn24 O96", "side_Å": 12.96, "film's_density_g/cm³": 5.84}, "charge": "+1", "hydrogen_is": "a hydroxyl", "atoms_within_4_Å_of_the_defect_or_described_below,_by_their_numbers_in_this_cell,_xyz_in_Å": "H 168: 0.00 0.00 0.00; O 129: 0.44 -0.78 -0.40; O 90: -0.84 1.06 1.61; Zn 63: 2.21 -0.14 -1.05; Zn 60: 1.52 -1.56 1.28; O 74: -2.41 -0.08 -0.81; In 12: -1.24 -1.84 -1.31; Zn 71: -2.37 -0.06 1.22; O 94: 1.51 1.55 -1.74; O 72: -1.80 -1.99 1.02; O 106: 2.93 -0.18 1.00; O 81: 0.45 -1.35 2.80; Ga 36: 0.01 0.41 3.12; Zn 57: -2.19 1.70 -1.65; Zn 61: -1.23 2.95 1.39; Ga 34: 2.73 1.41 1.85; O 103: 2.05 -3.03 0.19; O 113: 1.40 1.70 3.10; Zn 52: -0.78 -2.83 2.48; O 165: 2.75 2.81 0.70", "about_this_form": ["The film doesn't go back once this defect is undone, so its changes include a lasting rearrangement."], "O": "atom 129", "is": "a hydroxyl's O", "neighbours_(and_how_many_O_each_metal_has)": "Zn at 2.00 Å (4 O), Zn at 2.15 Å (4 O), In at 2.18 Å (6 O); H at 0.979 Å", "from_the_defect_Å": 0.98, "in_the_perfect_film": "Ga at 1.92 Å (4 O), Zn at 2.08 Å (4 O), Zn at 2.08 Å (4 O), In at 2.18 Å (5 O)", "moved_from_there_Å": 0.54, "initial-state_shift_in_r²SCAN_eV": 1.0, "of_which_the_change_from_the_perfect_film_eV": 0.46, "absorption_in_the_perfect_film": {"cross-section_in_Mb_at_every_0.5_eV_from_528_eV": {"r²SCAN, whole hole": "0.00 0.00 0.00 0.00 0.00 0.00 0.03 0.09 0.18 0.34 0.62 0.86 0.98 1.03 1.05 1.06 1.00 1.07 1.08 0.88 0.72 0.62 0.50 0.42 0.38 0.38 0.39 0.40 0.41 0.41 0.37 0.35 0.36 0.37 0.39 0.38 0.35 0.36 0.38 0.37 0.35", "r²SCAN, half a hole": "0.00 0.00 0.00 0.00 0.00 0.01 0.05 0.13 0.23 0.39 0.58 0.73 0.81 0.83 0.94 1.13 1.29 1.40 1.33 1.14 0.99 0.84 0.69 0.59 0.54 0.53 0.53 0.52 0.52 0.49 0.45 0.44 0.43 0.44 0.45 0.43 0.43 0.44 0.42 0.39 0.38", "LAK, whole hole": "0.00 0.00 0.00 0.00 0.00 0.00 0.03 0.09 0.19 0.37 0.67 0.88 0.97 1.00 1.04 1.02 0.96 1.06 1.04 0.83 0.68 0.58 0.48 0.41 0.37 0.37 0.38 0.38 0.39 0.39 0.36 0.34 0.35 0.37 0.38 0.37 0.34 0.35 0.37 0.36 0.35"}, "peaks_in_eV_(and_Mb)": {"r²SCAN, whole hole": "535.3 (1.07), 536.8 (1.11), 542.3 (0.41), 545.1 (0.39)", "r²SCAN, half a hole": "536.6 (1.41)", "LAK, whole hole": "535.2 (1.05), 536.7 (1.09), 542.3 (0.40), 545.0 (0.38)"}, "edge_eV": {"r²SCAN, whole hole": 532.25, "r²SCAN, half a hole": 532.07, "LAK, whole hole": 532.2}, "mean_energy_eV": {"r²SCAN, whole hole": 538.46, "r²SCAN, half a hole": 538.74, "LAK, whole hole": 538.4}}, "absorption_with_the_defect": {"cross-section_in_Mb_at_every_0.5_eV_from_528_eV": {"r²SCAN, whole hole": "0.00 0.00 0.00 0.00 0.00 0.00 0.00 0.00 0.00 0.02 0.06 0.16 0.35 0.62 0.89 1.02 1.07 1.19 1.26 1.23 1.26 1.29 1.09 0.80 0.60 0.55 0.52 0.50 0.51 0.52 0.49 0.46 0.43 0.41 0.39 0.37 0.37 0.37 0.36 0.32 0.29", "r²SCAN, half a hole": "0.00 0.00 0.00 0.00 0.00 0.00 0.00 0.00 0.01 0.03 0.09 0.17 0.31 0.51 0.63 0.59 0.61 0.74 0.88 1.02 1.24 1.43 1.47 1.43 1.22 0.92 0.75 0.72 0.74 0.71 0.64 0.58 0.56 0.53 0.50 0.49 0.49 0.47 0.44 0.38 0.34", "LAK, whole hole": "0.00 0.00 0.00 0.00 0.00 0.00 0.00 0.00 0.00 0.02 0.07 0.16 0.35 0.63 0.95 1.10 1.12 1.19 1.20 1.16 1.23 1.24 1.02 0.74 0.57 0.52 0.50 0.49 0.50 0.51 0.48 0.45 0.43 0.41 0.40 0.38 0.38 0.37 0.35 0.31 0.28"}, "peaks_in_eV_(and_Mb)": {"r²SCAN, whole hole": "537.0 (1.26), 538.3 (1.30)", "r²SCAN, half a hole": "535.0 (0.63), 539.1 (1.47)", "LAK, whole hole": "536.7 (1.21), 538.3 (1.27)"}, "edge_eV": {"r²SCAN, whole hole": 533.77, "r²SCAN, half a hole": 533.8, "LAK, whole hole": 533.78}, "mean_energy_eV": {"r²SCAN, whole hole": 539.38, "r²SCAN, half a hole": 540.15, "LAK, whole hole": 539.34}}, "change_from_the_perfect_film_eV": {"edge": {"r²SCAN, whole hole": 1.52, "r²SCAN, half a hole": 1.74, "LAK, whole hole": 1.57}, "mean energy": {"r²SCAN, whole hole": 0.93, "r²SCAN, half a hole": 1.41, "LAK, whole hole": 0.94}}, "run_times": ["r²SCAN ground state, with core levels and field gradients, in VASP, 2 runs (168 to 169 atoms): 973 to 1,881 s each on 16 vCPUs (AMD EPYC, Intel Xeon).", "r²SCAN single point with a core hole, and its absorption at that density, in VASP, 2 runs (168 to 169 atoms): 1,994 to 2,246 s each on 16 vCPUs (AMD EPYC, Intel Xeon).", "r²SCAN single point with half a core hole, and its absorption at that density, in VASP, 2 runs (168 to 169 atoms): 1,989 to 2,842 s each on 16 vCPUs (AMD EPYC, Intel Xeon).", "LAK single point with a core hole, and its absorption at that density, in VASP, 2 runs (168 to 169 atoms): 2,022 to 3,682 s each on 16 vCPUs (Intel Xeon).", "LAK ground state, with core levels and field gradients, in VASP, 2 runs (168 to 169 atoms): 911 to 985 s each on 16 vCPUs (AMD EPYC, Intel Xeon)."]}